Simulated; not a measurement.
{"formula": "Ni3Pt4Sn", "space_group": "I4/mmm", "property": "surface energy and work function", "of": {"face": "(0 0 1)", "termination": "half a plane of NiSn, with 2 Pt at 1.94 Å beneath it as cut"}, "method": {"name": "r²SCAN on a slab", "program": "dft", "known_error": "In our r²SCAN tests on four faces of Fe and Ni, work functions were 0.25 to 1.0 eV too low, and Fe's mean surface energy matched measurement; other magnets' are untested."}, "notes": ["The slab was started in the crystal's magnetic order, and no other was tried at the face.", "The surface stress is rough: in our test on one face of a metal, it went from 0.8 to 1.9 N/m with the mesh and the thickness.", "The moments are sizes, for each element's outermost atoms, however deep those lie. Each is within a sphere whose radius is about 0.4 of its atom's shortest bond, so a change in that bond at the face changes the value by that alone.", "The cut leaves half of one plane on each side, and a face that ends in a whole plane can have very different values.", "The cut breaks 25.9 Ni–Pt (2.76 Å), 25.9 Pt–Sn (2.76 Å) and 12.9 Ni–Sn (2.78 Å) bonds per nm², for the two new faces together.", "The slab is bare and stoichiometric. A learned potential (PET-OMat) chose its cut and starting positions, from which r²SCAN relaxed it. A reconstruction may have been missed, and no other thickness was tried.", "The values leave out spin–orbit coupling.", "The remaining notes are on the crystal's structure and ground state.", "r²SCAN can give a metal moments that are too large, or that the real one lacks, and can choose the wrong order."], "values": {"surface_energy_J_per_m2": 1.52, "work_function_eV": 4.46, "tensile_surface_stress_averaged_over_directions_N_per_m": 3.0, "outer_atoms_move_out_from_slab_middle_A": {"Sn": -0.07, "Ni": -0.4}, "moment_within_spheres_of_topmost_atoms_μB": {"Ni": 0.8}, "their_moment_within_spheres_in_the_crystal_μB": {"Ni": 0.63}}, "structure": {"cell": {"a": 3.931, "c": 14.657}, "sites": [["Ni", "2a", 0, 0, 0], ["Ni", "4e", 0, 0, 0.2483], ["Pt", "8g", 0, 0.5, 0.1325], ["Sn", "2b", 0, 0, 0.5]], "relaxed_in": "r²SCAN", "starting_structure": "a calculated one from the Alexandria database", "slab": {"atoms": 32, "thickness_A": 14.7, "surface_cell": {"a": 5.56, "b": 5.56, "gamma": 90.0}}}, "ground_state": {"method": "r²SCAN", "program": "dft", "energy_above_hull_meV_per_atom": 27, "magnetic_order": "ferromagnetic"}, "run_times": {"this_property": ["The learned potential PET-OMat, first guess at the structure, which DFT may not use (8 atoms): 9 s on 4 vCPUs (AMD EPYC).", "The learned potential PET-OMat, screening and relaxations of candidate slabs, 3 runs (at most 96 atoms): from 26 s (1 face) to 3.8 min (14 faces) on 16 vCPUs, summing to 5.0 min.", "r²SCAN relaxation in a fixed cell, 5 runs (spin-polarised, cell with vacuum): from 86 s (32 atoms, 49 k-points, 4 steps) to 13 min (24 atoms, 50 k-points, 6 steps) on 16 vCPUs (Intel Xeon), summing to 33 min.", "r²SCAN single point, 9 runs (spin-polarised): from 3.8 min (32 atoms, 100 k-points, cell with vacuum) to 13 min (48 atoms, 49 k-points, cell with vacuum) on 16 vCPUs (Intel Xeon), summing to 62 min.", "Together these used 27 vCPU-hours.", "These runs were for 5 cuts of its faces together."]}}